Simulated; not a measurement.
{"formula": "CaFe2AmO6", "space_group": "P2_1", "property": "refractive index and optical absorption", "method": {"name": "r²SCAN+U by independent particles, moved to HSE06's gap, without excitons, local fields, phonons or spin–orbit coupling", "program": "dft", "known_error": "We have no test on magnets, and in our tests on 54 other crystals with direct gaps over 1.2 eV, it missed the refractive index measured below the gap by 3% on average."}, "notes": ["Spin–orbit coupling, which is left out, splits a partly filled f shell, and may change the gap and this spectrum markedly.", "The onsets share the error of HSE06's gap. We have no test on such magnets, and in our tests on four magnetic dioxides of actinides HSE06 missed the measured gap by 0.3 eV on average.", "Coordinates of k are in the reciprocal axes of the conventional cell.", "The remaining notes are on the crystal's structure and ground state.", "Nearly all the compounds of Am from which the hull is built are copies of like elements' compounds, so a missing competing phase is likelier than usual.", "A partly filled 5f shell has several states in r²SCAN, and a calculation can end in one that is up to 0.1 eV per atom above the lowest, with another gap and another ranking of the magnetic orders. An order of the 5f electrons can distort a crystal far more here than it really does: in our tests it strained a cubic one by 3.5%. In our tests against measurement, r²SCAN bound trivalent americium too weakly, by about 0.8 eV for each Am atom, and tetravalent by 0.4. So it can make americium divalent where it really isn't.", "The ground state's moments on americium are the spins alone, without the orbital moments that spin–orbit coupling brings. In trivalent americium, the usual kind, the orbital moment cancels the spin, so americium may really have no moment.", "r²SCAN puts the filled 5f levels of americium too high and the empty ones too low, so the real gap may be much wider than r²SCAN's, as it was by 1.5 to 2 eV in our tests of three dioxides.", "With spin–orbit coupling a gap in r²SCAN+U is usually too narrow, so it needn't be nearer the real one than the gap without.", "r²SCAN+U can choose the wrong magnetic order, or give one to a crystal that really has none."], "caution": "Some of these results are doubtful; see the notes after them.", "values": {"refractive_index_at_long_wavelengths": 2.35, "electronic_permittivity": 5.51, "refractive_index_at_589_nm": 2.61, "refractive_index_at_589_nm_by_polarisation": {"along b": 2.52, "along a": 2.65, "along c": 2.67}, "birefringence_at_long_wavelengths": 0.109, "birefringence_at_589_nm": 0.152, "abbe_number": null, "onset_of_direct_absorption_at_1_per_μm_eV": 2.25, "onset_above_band_gap_eV": 0.05, "onset_of_direct_absorption_at_10_per_μm_eV": 2.53, "direct_absorption_at_589_nm_per_μm": 0, "efficiency_of_an_ideal_solar_cell_0.5_μm_thick_by_direct_absorption_percent": 16.8}, "structure": {"cell": {"a": 5.354, "b": 7.681, "c": 5.617, "beta": 90.02}, "sites": [["Ca", "2a", 0.0194, 0, 0.4411], ["Fe", "2a", 0.0068, 0.2421, 0.9924], ["Fe", "2a", 0.4963, 0.2436, 0.5077], ["Am", "2a", 0.4869, 0.9653, 0.9288], ["O", "2a", 0.1204, 0.5014, 0.9638], ["O", "2a", 0.2056, 0.8117, 0.7184], ["O", "2a", 0.2093, 0.1927, 0.7086], ["O", "2a", 0.2957, 0.8115, 0.2084], ["O", "2a", 0.314, 0.1966, 0.192], ["O", "2a", 0.396, 0.4982, 0.451]], "relaxed_in": "r²SCAN+U (U = 2.5 eV on Fe)", "starting_structure": "a guess, made by putting other elements into another crystal's structure, with its cell estimated from like compounds, by learned potentials and a fit to DFT's volumes"}, "ground_state": {"method": "r²SCAN+U", "program": "dft", "energy_above_hull_meV_per_atom": 55, "magnetic_order": "antiferromagnetic"}, "notes_on_the_results": {"notes": ["Every transition is moved up by 1.28 eV, which makes the least direct gap 2.25 eV, as in HSE06. The band gap in HSE06 is 2.20 eV, and without phonons nothing is absorbed between the two.", "The transition across r²SCAN+U's least direct gap, at a point near k = (0.04, 0.39, −0.15), is forbidden or nearly so: its Kane energy 2|p|²/m is under 0.01 eV. No transition at that point up to 3.0 eV higher has a mean Kane energy of 1 eV.", "The polarisations' onsets lie close together: their spread, from where one reaches 1 per μm to where all do, is 0.02 eV.", "Up to 9 eV, the mean ε₂, smoothed by 0.1 eV, has peaks of 2.7 at 2.6 eV, 4.1 at 4.4 eV, 7.4 at 5.4 eV and 3.3 at 8.6 eV.", "The mean index rises by 0.3842 from 656 to 486 nm, for an Abbe number of 4.2, which doesn't count, since the crystal absorbs at or near those wavelengths.", "Sunlight (AM1.5G) offers 10.6 mA/cm² above the band gap of 2.20 eV, of which a film 500 nm thick on a mirror, with no reflection at its front, absorbs 9.6 by direct transitions. With only the radiative loss of a perfect absorber with that gap, a film's efficiency would be 16.8%. That is as uncertain as the absorption near the edge.", "The shift exceeds the gap that it corrects, so the strength of the absorption near the edge is uncertain. Where that absorption is strong, the index is uncertain too, even at long wavelengths. In a magnet one shift for all transitions is crude, and those within an ion's own shell, which colour many such crystals, are missing. With Am, spin–orbit coupling could lower the edge by anything from almost nothing to about 1.2 eV, and no value from this spectrum is corrected for that. If p, d or f levels of Am form a band edge, spin–orbit coupling mixes them, which can brighten a weak or forbidden transition, though not one that parity forbids. r²SCAN+U misplaces the f levels of Am, so the transitions from or to them are unreliable.", "The remaining notes are on the crystal's structure and ground state.", "The crystal's relaxation began in space group P-1 with 20 atoms in the primitive cell, and didn't keep that symmetry."]}, "run_times": {"this_property": ["HSE06 single point with band energies, 2 runs (20 atoms, 32 k-points, bands at 5 k-points, spin-polarised): 11 min each on 16 vCPUs (Intel Xeon).", "PBEsol+U single point, 2 runs (20 atoms, 12 k-points, spin-polarised): 29 to 39 s each on 4 vCPUs (Intel Xeon).", "PBEsol+U search for the lowest filling of the orbitals (20 atoms, 12 k-points, spin-polarised, light settings): 3.3 min on 4 vCPUs (Intel Xeon).", "r²SCAN+U single point with independent-particle optics, 2 runs (20 atoms, 180 k-points, spin-polarised): 5.0 min (1 k-point for the optics, 80 empty bands) and 30 min (108 empty bands, k·p interpolation between the k-points) on 16 vCPUs (Intel Xeon).", "Together these used 16 vCPU-hours."]}}